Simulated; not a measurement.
{"formula": "C7H7IO2", "space_group": "P2_1", "property": "band gap", "method": {"name": "HSE06, without phonons or spin–orbit coupling, but for the values that name the coupling", "program": "dft", "known_error": ""}, "notes": ["HSE06's band edges were sought on its k-mesh, at points where the ground state's bands lie at or near their edges, and where its own levels pointed to a narrower gap. So a place that symmetry doesn't fix is usually taken from those bands, and is only rough.", "The change that spin–orbit coupling makes to the gap is from HSE06 made self-consistent with it.", "Coordinates of k are in the reciprocal axes of the conventional cell."], "values": {"band_gap_eV": 3.38, "gap_type": "indirect", "valence_top_at": "near k = (0, 0.33, 0)", "conduction_bottom_at": "near k = (0.36, 0.46, −0.43)", "least_direct_gap_eV": 3.42, "least_direct_gap_at": "near k = (0, 0.4, 0)", "band_gap_with_spin_orbit_eV": 3.27, "least_direct_gap_with_spin_orbit_eV": 3.3}, "structure": {"cell": {"a": 7.428, "b": 5.745, "c": 8.747, "beta": 102.15}, "sites": [["C", "2a", 0.0101, 0, 0.166], ["C", "2a", 0.0504, 0.9369, 0.6795], ["C", "2a", 0.1358, 0.3572, 0.3063], ["C", "2a", 0.1625, 0.1593, 0.233], ["C", "2a", 0.1768, 0.5524, 0.8013], ["C", "2a", 0.2066, 0.8136, 0.7854], ["C", "2a", 0.3326, 0.4403, 0.9186], ["H", "2a", 0.1704, 0.4728, 0.6858], ["H", "2a", 0.2176, 0.8925, 0.9013], ["H", "2a", 0.2983, 0.1035, 0.221], ["H", "2a", 0.3081, 0.2547, 0.9292], ["H", "2a", 0.3328, 0.8501, 0.7446], ["H", "2a", 0.3457, 0.5204, 0.0338], ["H", "2a", 0.4628, 0.4613, 0.8809], ["O", "2a", 0.0414, 0.8266, 0.095], ["O", "2a", 0.0728, 0.0953, 0.5934], ["I", "2a", 0.3532, 0.5757, 0.4095]], "relaxed_in": "r²SCAN+rVV10", "starting_structure": "a measured one from the Crystallography Open Database"}, "ground_state": {"method": "r²SCAN+rVV10", "program": "dft", "energy_above_hull_meV_per_atom": 245, "band_gap_eV": 2.38, "band_gap_with_spin_orbit_eV": 2.3, "magnetic_order": "none"}, "run_times": {"this_property": ["HSE06 single point with band energies, 2 runs (34 atoms): 31 s (12 k-points, bands at 3 k-points) and 52 s (24 k-points, bands at 7 k-points) on 16 vCPUs (Intel Xeon).", "HSE06+SOC single point with band energies (34 atoms, 12 k-points, bands at 3 k-points): 4.7 min on 16 vCPUs (Intel Xeon).", "Together these used 97 vCPU-minutes."]}}